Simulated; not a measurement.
{"formula": "Ag2CdSiTe4", "space_group": "I-42m", "property": "point defect", "of": {"defect": "Te on Si's site"}, "method": {"name": "HSE06 supercell at one k-point, with the atoms held where r²SCAN+rVV10 left them after a search in PBEsol, and corrected for its size", "program": "VASP 6.6.1, with our DFT code for the band gap and the permittivities, and pydefect 0.10.1 for the correction", "known_error": "This sort of defect wasn't checked systematically, but donors' levels deeper than 0.1 eV were 0.3 eV from measured ones on average, and anion vacancies' 0.5 eV."}, "notes": ["Charges from +2 to −2 were calculated, in a supercell of 48 atoms whose images lie 11.7 Å apart. There, at one mean-value k-point, away from Γ, VASP relaxed 16 defect structures with PBEsol, and then, with r²SCAN+rVV10, the best at each charge that the defect held. A relaxation stops, often at its first step in the second functional, once it is predicted to gain under 4 meV more in the first or 8 meV in the second, and that gain is counted. One that runs out of steps may have up to 50 meV left. The size correction (after Kumagai and Oba) uses a static permittivity of 11.0 to 12.1 by axis.", "Only the nearest neighbours are listed, so longer bonds may be left out.", "The remaining notes are on the crystal's structure and ground state.", "r²SCAN+rVV10 puts Cu's and Ag's filled d levels too high, so such a compound's gap is typically 0.6 to 1.1 eV too narrow, and can close.", "With spin–orbit coupling a gap in r²SCAN+rVV10 is usually too narrow, so it needn't be nearer the real one than the gap without."], "caution": "Some of these results are doubtful; see the notes after them.", "structure": {"cell": {"a": 6.269, "c": 12.613}, "sites": [["Ag", "4d", 0, 0.5, 0.25], ["Cd", "2a", 0, 0, 0], ["Si", "2b", 0, 0, 0.5], ["Te", "8i", 0.2276, 0.2276, 0.3785]], "relaxed_in": "r²SCAN+rVV10", "starting_structure": "a calculated one, made by putting other elements into a structure from the Materials Project or the Crystallography Open Database and relaxing it with the learned potential PET-OMat"}, "values": {"host_band_gap_eV": 1.11, "stable_charges": [1, 0, -1], "transition_levels": [{"charges": "+1/0", "above_valence_band_eV": 0.15, "below_conduction_band_eV": 0.96}, {"charges": "0/-1", "above_valence_band_eV": 1.11, "below_conduction_band_eV": 0.0}]}, "ground_state": {"method": "r²SCAN+rVV10", "program": "our DFT code", "energy_above_hull_meV_per_atom": 13, "magnetic_order": "none"}, "notes_on_the_results": {"notes": ["VASP then ran HSE06 on five of the defect's structures and on the perfect cell, with the atoms held. Those are the states that were stable in r²SCAN or might become so, and the hybrid hasn't tested any other charge. The valence-band top is the perfect cell's highest level, moved by r²SCAN's step from its k-point to the true top, and the gap of 1.1 eV is HSE06's by our DFT code. These values leave out spin–orbit coupling, which narrows the ground state's gap by 0.19 eV.", "As the Fermi level rises through the gap, the defect's charge goes from +1 to 0, then −1. (+1/0) lies 0.15 eV above the valence-band top and 0.96 eV below the conduction-band bottom. (0/−1) lies 1.11 eV above the valence-band top and 0.00 eV below the conduction-band bottom.", "Counting from the valence-band top, the study from r²SCAN+rVV10's energies, in the same gap, has (+1/0) at 0.15 eV; (0/−1) at 1.00 eV.", "At a charge of +1, with one unpaired electron and 68% of the atoms' spin on four Te, it has 4 Te at 2.87 Å, where Si had 4 Te at 2.53 Å. At a charge of 0, it has 4 Te at 2.92 to 2.94 Å, where Si had 4 Te at 2.53 Å. At a charge of −1, with one unpaired electron and 76% of the atoms' spin on two Te, it has 4 Te at 2.91 to 3.31 Å, where Si had 4 Te at 2.53 Å, and lies 0.9 Å off the site.", "The level (0/−1) lies so near the conduction-band bottom that the charge −1 may not be stable."]}, "run_times": {"this_property": ["Our DFT code, r²SCAN single point, 2 runs (8 atoms): 8 s (36 k-points) and 8 s (147 k-points) on 4 vCPUs (AMD EPYC).", "Our DFT code, r²SCAN single point with band energies, 5 runs (8 atoms): from 7 s (5×5×5 k-mesh, bands at 11 k-points) to 16 s (5×5×5 k-mesh, bands at 61 k-points) on 4 vCPUs, summing to 55 s.", "Our DFT code, HSE06 single point with band energies (8 atoms, 75 k-points, bands at 2 k-points): 79 s on 16 vCPUs (AMD EPYC).", "Our DFT code, HSE06 single point (8 atoms, 75 k-points): 25 s on 16 vCPUs (Intel Xeon 6975P-C).", "Our DFT code, r²SCAN DFPT Γ-point phonons, permittivity and Born charges with their ground state (8 atoms, 147 k-points, further k-points of its own for the field's response): 4.5 min on 4 vCPUs (Intel Xeon 6975P-C).", "pydefect, finite-size charge corrections, 19 runs: 2 to 3 s each on 4 vCPUs, summing to 43 s.", "Its runs, timed or not, include those on the perfect crystal, and the semilocal search for the defect's structures."]}}